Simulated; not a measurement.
{"title": "the first reaction of H₂O₂ near the Si–Si back bond of (*Si)Si(OH)₃, on Si(111), with one H on each top Si atom (after 2 H₂O)", "sort": "an etchant's first reaction at a bond", "process": "chemical etching, by neutral molecules or atoms in a vacuum, with no ions, light or solvent", "equation": "the surface + H₂O₂(g) → H₂O (near the surface, with no covalent bond to it) + O (on a further Si49 and a further H66), with the surface's Si49–H66 parted", "notation": "A star marks an atom that is bound to the rest of the solid, a dot a dangling bond, and (g) one molecule or atom in the gas.", "surface": "Si(111), with one H on each top Si atom. On the reacting Si atom, OH took the place of H. The surface had already been through (*Si)₃Si(OH) + H₂O(g) → (*Si)₂Si(OH)₂ + *SiH. Then came (*Si)₂Si(OH)₂ + H₂O(g) → (*Si)Si(OH)₃ + *SiH. Each earlier step gave the lowest such product that a search found, whatever its barrier.", "molecules": ["H₂O₂, hydrogen peroxide"], "method": {"slab": "The slab was cut from the bulk crystal, with 3 bilayers and an H-capped back. The lowest bilayer and its H are held. For this record DFT relaxed all but the 27 held atoms of the slab's 79 (Si₅₄H₂₂O₃), in a periodic cell of 11.53 by 11.53 Å at 120° (1.15 nm²) that is 25 Å high. The cell's sides and the held atoms' places were set beforehand, with our DFT code, another plane-wave PAW code.", "dft": "Plane-wave PAW DFT in VASP 6.6.1, with a cutoff of 500 eV, a 2×2 mesh of k-points shifted from Γ by 0.5 and 0.5 of a step, Gaussian smearing of 0.01 eV and a dipole correction. Each gas is one molecule in a box, at the same cutoff. The PAW datasets are VASP's H_GW, O_GW_new and Si, whose projectors are applied in real space on slabs. Structures were converged on r²SCAN+rVV10's own forces, to 0.03 eV/Å unless a doubt says otherwise, by our optimiser, in which a learned potential only chooses the next point. Each energy is then a single point from a fresh start, with its total moment held at a whole number. Where a closed shell on a slab had orbitals that polarise easily, or a narrow gap, a start with opposed moments was tried too, and a triplet if that won, if the gap was narrow or, in r²SCAN+rVV10, if one atom had filled and empty levels close together. A molecule with a small gap was tried at other total moments. Other methods began from r²SCAN+rVV10's moments, and on a slab kept an open shell's total. The lowest state is given, and that search can miss a lower one. The values in HSE06-D3(BJ), rev-vdW-DF2 and RPBE are such single points on r²SCAN+rVV10's structures, and not those methods' own minima or saddles. RPBE has no dispersion term, so can put a state that dispersion binds, as it does a large adsorbed molecule, far too high. Short launches in RPBE start each run, seed its spins, and print the charges of r²SCAN+rVV10's orbitals, which they then hold still. Their energies and forces, of which VASP can warn, aren't used. HSE06's exact exchange is on VASP's coarser grid (PRECFOCK = Fast), which by an estimate puts about 1% of such cases off by 0.02 to 0.05 eV, or over 10% of a small value.", "search": "Paths were searched with the potential PET-MAD (PET-MAD-S 1.6, learned from r²SCAN without spin), with D3(BJ) added. From 3 choices of reacting atoms it relaxed 144 poses with the bonds half made, tried to climb from 34 of them to saddles, and drove the bonds from 10 other starts, and found 31 paths, repeats included. The choices were of these sorts: end on; side on. 6 of the lowest paths were then tried in DFT. The record gives one that runs downhill from the gas if there is one, and otherwise the lowest, preferring those without side reactions. Each saddle has a negative curvature in DFT, and was followed down on both sides. A lower path, or another reaction altogether, may exist. Any barrier between the gas and the path's start wasn't searched for in DFT. Beside those counts, a second search from 37 new starts, with another learned potential, offered DFT no further path. Paths that begin after some other reaction were refused.", "clusters": "A value “on a cluster” is the slab's in HSE06-D3(BJ), plus the named method's less HSE06-D3(BJ)'s on H18O5Si7, which is cut from each structure around the reacting atoms, with H on its 10 cut bonds. A gas is its own cluster. Those runs are PySCF's, all-electron and scalar-relativistic (X2C), with density fitting and no counterpoise correction. The functionals are in x2c-TZVPPall with added diffuse functions, and the VV10 and rVV10 terms are evaluated on densities that were converged without them. Whatever the cluster leaves out, such as most of a molecule's binding by dispersion, stays the hybrid's. As a test of the cut, the change from r²SCAN+rVV10 to HSE06-D3(BJ) in the barrier differs by 0.07 eV between cluster and slab, or 10% of that value. In six steps of deposition, ωB97M-V's values on a cluster lay a mean 0.07 eV (6%) from its values on the whole slab in our DFT code, mostly binding more, and 0.19 eV (25%) for one adsorption.", "zero_point_terms": "They are harmonic, from the vibrations of 14 atoms at and around the reacting bonds, with all the others held. DFT's are from central differences of 0.03 Å, which soften the turning of an X–H, so that a free H₂'s or HF's reads up to about 200i cm⁻¹. "}, "known_errors": ["Where 17 saddles from the same search were set against experiments, mostly for small molecules on silicon and metals, r²SCAN+rVV10's energy from the gas was off by 0.38 eV on average (70% of their mean size), and too low in 16. Against seven measured activation energies of eliminations from silanes, halodisilanes and germanes in the gas, r²SCAN+rVV10 with zero-point terms was off by 0.18 eV on average (8%), and missed our mark on the changes between like reactions (0.28 eV off, or about 100% of their mean size). On those molecules ωB97M-V (7%) and CCSD(T) (5%) met our marks. The highest step of one atom's removal didn't predict the measured activation energies of eight whole etches of Si and SiO₂, and missed our mark. Three of those, all by halogens or their atoms, had a stage for which no path to a stable product was found, and the other five were off by 0.8 eV on average (about 80%). These checks, and any counts of repeated searches, are from calculations in our DFT code, another code. The quickest 26 of 28 steps that were searched afresh in both codes had the same sort of outcome, though in one a search found only a part of the path. Their r²SCAN+rVV10 barriers and other energies differed by a mean 0.018 eV (under 2%), and by at most 0.05 eV but for two reaction energies (0.13 and 0.28 eV), whose searches probably found different products. The other 2 weren't compared.", "In a random 44 steps with a whole barrier, a harder search from another seed moved that by a mean 0.04 eV (3%), and lowered no highest saddle by over 0.05 eV, but in two it found only a barrier 0.3 or 0.5 eV (5 or 48%) higher. Of eight with a partial or stray path, it lowered one by 1.05 eV (75% of those barriers' mean). Of 11 with no barrier, it gave a saddle in one. ", "Energies are electronic ones, extrapolated to no smearing, with no zero-point, thermal or entropy terms and no spin–orbit coupling. They hold for this slab and coverage, and the slab's size wasn't varied for this case.", "A surface that earlier steps prepared may not be in its lowest form. ", "Only this bond was searched, so the etchant may react more easily at another. "], "doubts": ["Some of these results are doubtful; see the notes after them."], "reacting_bonds": {"mechanism_searched": "A search for the cleavage of just this bond found no path from the whole etchant and surface. So this one asked only for one O–O bond's parting beside it, and the equation tells what followed.", "how_the_search_began": "end on", "bonds_to_break": ["O80–O81"], "pairs_that_the_search_drew_together": ["Si46–O80"]}, "outcome": "One saddle was found on the path.", "values": [{"quantity": "barrier", "definition": "The energy of the saddle less that of the adsorbed complex. The path itself starts 0.05 eV above the latter, and no barrier between those two was calculated.", "eV": {"r²SCAN+rVV10": 0.68, "HSE06-D3(BJ)": 1.08, "rev-vdW-DF2": 0.51, "RPBE": 0.68, "ωB97M-V on a cluster": 1.42}, "agreement": "The slab's 3 methods with dispersion span 0.57 eV, or 84% of r²SCAN+rVV10's value.", "zero_point_term_to_add_eV": {"r²SCAN+rVV10": -0.11}}, {"quantity": "saddle's energy from the gas", "definition": "The energy of the saddle less that of the reactants apart. It's negative where the saddle lies below the gas's level.", "eV": {"r²SCAN+rVV10": 0.05, "HSE06-D3(BJ)": 0.51, "rev-vdW-DF2": -0.08, "RPBE": 0.48, "ωB97M-V on a cluster": 0.86}, "agreement": "The slab's 3 methods with dispersion disagree on the sign, and span 0.59 eV. RPBE, without dispersion, has the same sign as r²SCAN+rVV10.", "zero_point_term_to_add_eV": {"r²SCAN+rVV10": -0.03}}, {"quantity": "reverse barrier", "definition": "The energy of the saddle less that of the path's end.", "eV": {"r²SCAN+rVV10": 4.94, "HSE06-D3(BJ)": 5.35, "rev-vdW-DF2": 4.58, "RPBE": 4.65, "ωB97M-V on a cluster": 5.75}, "agreement": "The slab's 3 methods with dispersion span 0.77 eV, or 16% of r²SCAN+rVV10's value.", "zero_point_term_to_add_eV": {"r²SCAN+rVV10": -0.16}}, {"quantity": "adsorption energy", "definition": "The energy of the adsorbed complex less that of the reactants apart. It's negative where the gas binds, before it reacts. Only places near the reacting sites were searched.", "eV": {"r²SCAN+rVV10": -0.63, "HSE06-D3(BJ)": -0.57, "rev-vdW-DF2": -0.59, "RPBE": -0.2, "ωB97M-V on a cluster": -0.56}, "agreement": "The slab's 3 methods with dispersion agree on the sign, and span 0.06 eV, or 10% of r²SCAN+rVV10's value. RPBE, without dispersion, has the same sign as r²SCAN+rVV10.", "zero_point_term_to_add_eV": {"r²SCAN+rVV10": 0.08}}, {"quantity": "reaction energy", "definition": "The energy of the path's end less that of the reactants apart. It's negative where the step releases energy. The product is the minimum in which this path ends, and may not be the lowest.", "eV": {"r²SCAN+rVV10": -4.9, "HSE06-D3(BJ)": -4.84, "rev-vdW-DF2": -4.66, "RPBE": -4.18, "ωB97M-V on a cluster": -4.89}, "agreement": "The slab's 3 methods with dispersion agree on the sign, and span 0.24 eV, or 5% of r²SCAN+rVV10's value. RPBE, without dispersion, has the same sign as r²SCAN+rVV10.", "zero_point_term_to_add_eV": {"r²SCAN+rVV10": 0.13}}], "rate_constants": {"about": "log₁₀ of rates in s⁻¹ over one saddle at one site, by harmonic transition-state theory. Each takes its method's energies, and r²SCAN+rVV10's quantum vibrations of the atoms that the zero-point terms cover, with those under 50 cm⁻¹ raised to that. The spread is that of the methods with dispersion. It isn't the whole error, since tunnelling, other paths, anharmonic motion and the other atoms' entropy are left out. None is given where a barrier is too low for the theory, or from a molecule that the method binds by under 3kT. They haven't been checked against measurements, and aren't rates of growth or etching.", "tables": [{"of": "From the gas over the saddle. It's for a free site and an ideal gas at 1 Torr, and holds while adsorbed molecules mostly desorb again. None is given where they would mostly fill the site.", "rates": [{"celsius": 25, "log10_per_second": {"r²SCAN+rVV10": 1.0, "HSE06-D3(BJ)": -6.8, "rev-vdW-DF2": 3.1, "RPBE": -6.3, "ωB97M-V on a cluster": -12.7}, "spread_in_decades": 15.8}, {"celsius": 250, "log10_per_second": {"r²SCAN+rVV10": 1.1, "HSE06-D3(BJ)": -3.3, "rev-vdW-DF2": 2.3, "RPBE": -3.0, "ωB97M-V on a cluster": -6.7}, "spread_in_decades": 9.0}, {"celsius": 600, "log10_per_second": {"r²SCAN+rVV10": 1.4, "HSE06-D3(BJ)": -1.3, "rev-vdW-DF2": 2.1, "RPBE": -1.1, "ωB97M-V on a cluster": -3.3}, "spread_in_decades": 5.4}]}, {"of": "From the adsorbed complex over the saddle. The molecule can desorb instead, so this doesn't rank gases by how readily they react.", "rates": [{"celsius": 25, "log10_per_second": {"r²SCAN+rVV10": 2.7, "HSE06-D3(BJ)": -4.2, "rev-vdW-DF2": 5.5, "RPBE": 2.6, "ωB97M-V on a cluster": -9.9}, "spread_in_decades": 15.4}, {"celsius": 250, "log10_per_second": {"r²SCAN+rVV10": 6.8, "HSE06-D3(BJ)": 2.9, "rev-vdW-DF2": 8.5, "RPBE": null, "ωB97M-V on a cluster": -0.3}, "spread_in_decades": 8.8}, {"celsius": 600, "log10_per_second": {"r²SCAN+rVV10": 9.1, "HSE06-D3(BJ)": 6.8, "rev-vdW-DF2": 10.1, "RPBE": null, "ωB97M-V on a cluster": 4.8}, "spread_in_decades": 5.3}]}, {"of": "Backwards from the path's end over the saddle.", "rates": [{"celsius": 25, "log10_per_second": {"r²SCAN+rVV10": -68.5, "HSE06-D3(BJ)": -75.4, "rev-vdW-DF2": -62.5, "RPBE": -63.7, "ωB97M-V on a cluster": -82.2}, "spread_in_decades": 19.7}, {"celsius": 250, "log10_per_second": {"r²SCAN+rVV10": -33.9, "HSE06-D3(BJ)": -37.8, "rev-vdW-DF2": -30.4, "RPBE": -31.1, "ωB97M-V on a cluster": -41.6}, "spread_in_decades": 11.2}, {"celsius": 600, "log10_per_second": {"r²SCAN+rVV10": -15.4, "HSE06-D3(BJ)": -17.8, "rev-vdW-DF2": -13.3, "RPBE": -13.8, "ωB97M-V on a cluster": -20.1}, "spread_in_decades": 6.8}]}]}, "states": {"about": "All of these are r²SCAN+rVV10's, unless a key names another method. An atom's number is its place in the cell, and a bonded neighbour is any atom within about 1.3 times the sum of the covalent radii, which at a saddle can be a mere contact. Energies count from the surface before the step, with any arriving gas far away. An imaginary wavenumber is from DFT's curvature along a direction that the optimiser's model gave, so its size is roughly a lower limit. Stiff vibrations are the harmonic ones above 1300 cm⁻¹, of the atoms around the reacting bonds alone. A slab's gap and edges are those of the whole thin slab at its k-points, surface states and underside included, so they aren't the material's own. Those points omit Γ, so they can overstate even the slab's gap, and serve only to compare states. Where a molecule has no bound empty level, its LUMO is a state of its box. The dipole is the whole cell's, and is positive where its positive end is on top. Bader's charges are left out where their basins were doubtful, and on a slab with covalent bonds between like atoms, where their signs can mislead. Hirshfeld's are on another scale, and are usually several times smaller. ", "in_order": [{"state": "the surface before the step", "is": "a minimum", "stiff_vibrations_per_cm": [2147, 3749, 3802, 3815], "bonded_neighbours_Å": {"Si46": "O77 1.64, O74 1.64, O72 1.64, Si43 2.39"}, "hirshfeld_charges_e": {"Si46": 0.42}, "gap_eV": {"r²SCAN+rVV10": 1.5, "HSE06-D3(BJ)": 1.93}, "band_edges_from_the_vacuum_eV": {"r²SCAN+rVV10": {"highest_filled": -4.87, "lowest_empty": -3.36}, "HSE06-D3(BJ)": {"highest_filled": -5.13, "lowest_empty": -3.2}}, "dipole_e_Å": 0.15}, {"state": "the arriving gas", "is": "a molecule of H₂O₂", "lengths_Å": {"O80–O81": 1.45}, "stiff_vibrations_per_cm": [1326, 1430, 3721, 3733], "bonded_neighbours_Å": {"O80": "H82 0.97, O81 1.45", "O81": "H83 0.97, O80 1.45"}, "hirshfeld_charges_e": {"O80": -0.16, "O81": -0.16}, "homo_lumo_gap_eV": {"r²SCAN+rVV10": 5.91, "HSE06-D3(BJ)": 7.35}}, {"state": "the adsorbed complex", "is": "a minimum off the path, the lowest that was found with the gas whole, which may lie at another site", "energy_eV": -0.63, "lengths_Å": {"O80–O81": 1.45, "O80–H76": 1.74, "H83–O72": 1.83}, "stiff_vibrations_per_cm": [1340, 1531, 2151, 3357, 3449, 3666, 3751, 3796], "bonded_neighbours_Å": {"O72": "H73 0.96, Si46 1.67", "H76": "O74 0.98", "O80": "H82 0.97, O81 1.45", "O81": "H83 0.98, O80 1.45", "H83": "O81 0.98"}, "hirshfeld_charges_e": {"O72": -0.26, "H76": 0.11, "O80": -0.1, "O81": -0.15, "H83": 0.11}, "gap_eV": {"r²SCAN+rVV10": 1.5, "HSE06-D3(BJ)": 1.93}, "dipole_e_Å": -0.14}, {"state": "the path's start", "is": "a minimum", "energy_eV": -0.58, "lengths_Å": {"O80–O81": 1.46, "Si46–O80": 3.66}}, {"state": "the saddle", "is": "a saddle", "energy_eV": 0.05, "lengths_Å": {"O80–O81": 1.78, "Si46–O80": 3.41}, "imaginary_wavenumber_per_cm": 752, "stiff_vibrations_per_cm": [1353, 2815, 3460, 3773, 3801, 3815], "bonded_neighbours_Å": {"Si46": "O77 1.61, O72 1.65, O74 1.66, Si43 2.40", "O80": "H82 0.97", "O81": "H83 0.98"}, "hirshfeld_charges_e": {"Si46": 0.42, "O80": -0.2, "O81": -0.13}, "gap_eV": {"r²SCAN+rVV10": 1.06, "HSE06-D3(BJ)": 1.64}, "dipole_e_Å": -0.07}, {"state": "the path's end", "is": "a minimum", "energy_eV": -4.9, "lengths_Å": {"O80–O81": 2.78, "Si46–O80": 3.64}, "stiff_vibrations_per_cm": [1647, 3152, 3470, 3777, 3791, 3815, 3829], "bonded_neighbours_Å": {"Si46": "O77 1.62, O74 1.64, O72 1.65, Si43 2.40", "O80": "H82 0.96, H83 0.98", "O81": "H66 0.96, Si49 1.69"}, "hirshfeld_charges_e": {"Si46": 0.42, "O80": -0.24, "O81": -0.25}, "gap_eV": {"r²SCAN+rVV10": 1.49, "HSE06-D3(BJ)": 1.92}, "dipole_e_Å": 0.12, "other_bonds_since_the_reactants": "Si49–O81, H66–O81 and O80–H83 formed, and Si49–H66 and O81–H83 parted"}]}, "structures": {"about": "Positions in Å of the reacting groups and the atoms that hold them, with the vacuum along +z. The minima and saddles are r²SCAN+rVV10's. The slab is periodic in its plane, so two bonded atoms may be printed a cell apart.", "the path's start": "Si43 1.84 5.62 14.04; Si46 2.75 5.02 16.16; Si49 7.64 4.48 14.53; H66 7.71 4.54 16.02; O72 1.77 5.79 17.23; O74 4.25 5.59 16.60; O77 2.79 3.42 16.39; O80 4.88 2.65 17.95; O81 5.91 3.46 17.31; H82 5.08 1.79 17.54; H83 5.39 4.26 17.09", "the saddle": "Si43 1.87 5.61 14.05; Si46 2.94 5.02 16.12; Si49 7.63 4.49 14.44; H66 7.43 4.39 16.07; O72 1.86 5.60 17.23; O74 4.29 5.90 16.50; O77 3.28 3.46 16.30; O80 5.24 3.35 18.01; O81 6.42 3.96 16.82; H82 5.69 2.51 18.12; H83 5.84 4.74 16.70", "the path's end": "Si43 1.86 5.59 14.05; Si46 2.96 5.08 16.13; Si49 7.67 4.48 14.51; H66 7.98 5.27 16.62; O72 1.79 5.46 17.23; O74 4.14 6.16 16.51; O77 3.52 3.58 16.29; O80 5.71 3.37 17.79; O81 7.72 4.44 16.20; H82 5.97 2.47 17.99; H83 6.43 3.73 17.24"}, "notes_on_the_results": {"doubts": ["By the path's end, Si49–H66 and O81–H83 parted too. The search didn't ask for that, and the energies include it."]}, "run_times": ["relaxations with the learned potential PET-MAD and D3(BJ), 2 runs (73 to 79 atoms): 47 to 337 s each on 8 vCPUs (AMD EPYC).", "search for the lowest product with the learned potential PET-MAD and D3(BJ), 3 runs (76 to 83 atoms): 172 to 359 s each on 16 vCPUs (AMD EPYC).", "search for the step's paths with the learned potential PET-MAD and D3(BJ), 2 runs (83 atoms): 3,551 to 4,988 s each on 16 vCPUs (AMD EPYC).", "starts for a second search with the learned potential PET-MAD and D3(BJ), 2 runs (83 atoms): 261 to 293 s each on 8 vCPUs (AMD EPYC).", "searches for saddles and their ends with a learned potential, and not DFT, 2 runs (83 atoms): 24 to 99 s each on one shared H100.", "first guesses at the step's saddles with the learned potential PET-MAD and D3(BJ) (83 atoms): 273 s on 16 vCPUs (AMD EPYC).", "relaxations with a learned potential, and not DFT (74 atoms): 20 s on one shared H100.", "checks of the proposed structures with the learned potential PET-MAD and D3(BJ) (83 atoms): 57 s on 8 vCPUs (AMD EPYC).", "single points of a molecule or a capped cluster in HSE06-D3(BJ), ωB97M-V, r²SCAN+rVV10, in a triple-zeta basis, in PySCF, 4 runs (26 to 30 atoms): 179 to 377 s each on 16 vCPUs (AMD EPYC).", "single points of a molecule or a capped cluster in HSE06-D3(BJ), ωB97M-V, r²SCAN+rVV10, in a triple-zeta basis, in PySCF (4 atoms): 19 s on 8 vCPUs (Intel Xeon).", "search for open lines to the bond with the learned potential PET-MAD and D3(BJ) (83 atoms): 953 s on 16 vCPUs (AMD EPYC)."]}